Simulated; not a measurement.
{"formula": "AlAsS4", "space_group": "I222", "property": "band gap under pressure", "method": {"name": "r²SCAN+rVV10, from cells of slightly less and more volume with the shape and atoms relaxed, at 0 K", "program": "dft", "known_error": "In our tests of r²SCAN on nine mostly stiff crystals without moments, the gap's dE/d ln V was on average 1.0 eV from the measured one and its dE/dP 7 meV per GPa, though a soft crystal's error per GPa can be many times that."}, "notes": ["Its molecules, chains or layers are only weakly bound to one another, so the modulus, and any slope per GPa, is rough.", "The remaining notes are on the crystal's structure and ground state.", "The gap in r²SCAN+rVV10 is typically 20 to 30% too narrow, by our tests."], "caution": "Some of these results are doubtful; see the notes after them.", "values": {"gap_slope_with_pressure_meV_per_GPa": -191, "gap_slope_with_log_volume_eV": 2.16, "least_direct_gap_slope_with_log_volume_eV": 0.47, "hydrostatic_bulk_modulus_GPa": 11.3}, "structure": {"cell": {"a": 5.825, "b": 5.914, "c": 8.911}, "sites": [["Al", "2a", 0, 0, 0], ["As", "2b", 0.5, 0, 0], ["S", "8k", 0.2383, 0.2923, 0.3714]], "relaxed_in": "r²SCAN+rVV10", "starting_structure": "a guess, made by putting other elements into another crystal's structure, and relaxing or resizing it with learned potentials"}, "ground_state": {"method": "r²SCAN+rVV10", "program": "dft", "energy_above_hull_meV_per_atom": 101, "band_gap_eV": 2.02, "magnetic_order": "none"}, "notes_on_the_results": {"notes": ["With 2% less and more volume (steps of 0.02 in ln V), and the shape and atoms relaxed, the pressure changes by +0.25 and −0.21 GPa, which is a bulk modulus of 11.3 GPa. Each 1% of volume changes a by 0.07%, b by 0.71% and c by 0.22%.", "The r²SCAN+rVV10 gap changes by −45 meV when squeezed and by +42 meV when stretched, so dE/d ln V is 2.16 eV and dE/dP is −190.7 meV per GPa.", "The least direct gap changes by −8 meV when squeezed and by +11 meV when stretched, so its dE/d ln V is 0.47 eV and its dE/dP is −41.4 meV per GPa.", "A slope of under 1 eV in the volume is within the method's error, so even its sign is unsure.", "The remaining notes are on the crystal's structure and ground state.", "Another structure of this formula, one built by analogy with a form of AlPS₄, in space group P-42c, lies 14 meV per atom below the crystal."]}, "run_times": {"this_property": ["r²SCAN+rVV10 relaxation in a fixed cell, 6 runs (6 atoms, 245 k-points): from 4 s (1 step) to 14 s (4 steps) on 16 vCPUs, summing to 43 s.", "r²SCAN+rVV10 single point with band energies, 3 runs (6 atoms, 72 k-points, bands at 58 k-points): 16 s each on 4 vCPUs (Intel Xeon), summing to 48 s.", "Together these used 15 vCPU-minutes."]}}